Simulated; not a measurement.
{"formula": "Ni3Fe4(PO4)6", "space_group": "P-1", "property": "surface energy and band edges", "of": {"face": "(0 1 -1)", "termination": "O (out of NiO2), with NiO (out of NiO2) at 0.29 Å and PO2 at 0.99 Å beneath it as cut"}, "method": {"name": "r²SCAN+U (U = 2.4 eV on Ni and 2.5 eV on Fe) on a slab, with HSE06 for the band edges that are marked so", "program": "dft", "known_error": "Magnets with a gap are untested, and on ten faces of other crystals ionisation energies were on average 0.8 eV too low in r²SCAN and 0.4 eV off in HSE06, and up to 1.7 and 1.1 too low. No slab in those tests had a U."}, "notes": ["The slab was started in the crystal's magnetic order, and no other was tried at the face.", "The band edges are the crystal's own, and leave out the face's states in the gap.", "The moments are sizes, for each element's outermost atoms, however deep those lie. Each is within a sphere whose radius is about 0.4 of its atom's shortest bond, so a change in that bond at the face changes the value by that alone.", "The cut isn't flat, but goes round some atoms.", "The cut breaks 9.9 Fe–O (2.01 to 2.10 Å) and 6.6 Ni–O (1.99 to 2.06 Å) bonds per nm², for the two new faces together.", "The slab is bare and stoichiometric. A learned potential (PET-OMat) chose its cut and starting positions, from which r²SCAN+U relaxed it, with its middle held. A reconstruction may have been missed.", "The remaining notes are on the crystal's structure and ground state.", "In our tests on oxides, the gap in r²SCAN with a U missed measured ones by 0.5 eV on average, and was about as often too wide as too narrow.", "r²SCAN+U can choose the wrong magnetic order, or give one to a crystal that really has none."], "caution": "Some of these results are doubtful; see the notes after them.", "structure": {"cell": {"a": 6.327, "b": 7.929, "c": 9.201, "alpha": 104.43, "beta": 108.68, "gamma": 101.24}, "sites": [["Ni", "1a", 0, 0, 0], ["Ni", "2i", 0.2663, 0.8023, 0.2738], ["Fe", "2i", 0.0489, 0.7253, 0.5256], ["Fe", "2i", 0.3902, 0.4521, 0.1202], ["P", "2i", 0.0909, 0.5951, 0.8342], ["P", "2i", 0.2355, 0.1458, 0.7758], ["P", "2i", 0.3974, 0.2254, 0.375], ["O", "2i", 0.022, 0.1907, 0.6692], ["O", "2i", 0.0614, 0.552, 0.6534], ["O", "2i", 0.1177, 0.7876, 0.9246], ["O", "2i", 0.1269, 0.5331, 0.1624], ["O", "2i", 0.2139, 0.9467, 0.7096], ["O", "2i", 0.2347, 0.1939, 0.9508], ["O", "2i", 0.2468, 0.2696, 0.4695], ["O", "2i", 0.2733, 0.0395, 0.2367], ["O", "2i", 0.3066, 0.5338, 0.914], ["O", "2i", 0.3685, 0.7737, 0.5002], ["O", "2i", 0.4541, 0.3695, 0.2982], ["O", "2i", 0.4631, 0.2628, 0.778]], "relaxed_in": "r²SCAN+U (U = 2.4 eV on Ni and 2.5 eV on Fe)", "starting_structure": "a measured one from the Crystallography Open Database", "slab": {"atoms": 222, "thickness_A": 20.1, "surface_cell": {"a": 9.71, "b": 12.65, "gamma": 79.1}}}, "values": {"surface_energy_J_per_m2": 0.84, "ionisation_energy_eV": 7.91, "electron_affinity_eV": 5.48, "ionisation_energy_hse06_eV": 8.71, "electron_affinity_hse06_eV": 5.2, "gap_at_face_eV": 2.04, "filled_surface_states_above_valence_top_eV": 0.39, "tensile_surface_stress_averaged_over_directions_N_per_m": 3.1, "outer_atoms_move_out_from_slab_middle_A": {"O": -0.06}, "moment_within_spheres_of_topmost_atoms_μB": {"Ni": 1.69, "Fe": 3.79}, "their_moment_within_spheres_in_the_crystal_μB": {"Ni": 1.71, "Fe": 3.93}}, "ground_state": {"method": "r²SCAN+U", "program": "dft", "energy_above_hull_meV_per_atom": 0, "magnetic_order": "antiferromagnetic"}, "notes_on_the_results": {"notes": ["In HSE06 the crystal and the slab may have their open shells in different states, so its band edges are less sure.", "In the slab's middle, the orbitals that have a U started from the crystal's own filling. Near its faces they went on from a thinner slab's, which had started from that too. The free atoms were slightly shaken. Some or all of the outer Ni ions ended in another filling than the crystal's. The outer ions' other fillings weren't searched, and one may lie lower."]}, "run_times": {"this_property": ["The learned potential PET-OMat, first guess at the structure, which DFT may not use (74 atoms): 22 s on 4 vCPUs (AMD EPYC).", "The learned potential PET-OMat, screening and relaxations of candidate slabs, 6 runs: from 10 s (at most 96 atoms) to 16 min (at most 200 atoms, 6 faces) on 16 vCPUs, summing to 40 min.", "r²SCAN+U relaxation in a fixed cell, 9 runs (spin-polarised): from 2.2 min (74 atoms, 18 k-points, 6 steps) to 14 min (222 atoms, 4 k-points, cell with vacuum, 7 steps) on 16 vCPUs (AMD EPYC), summing to 59 min.", "r²SCAN+U single point, 12 runs (spin-polarised): from 26 s (74 atoms, 18 k-points) to 7.8 min (222 atoms, 6 k-points, cell with vacuum) on 16 vCPUs (AMD EPYC), summing to 39 min.", "r²SCAN+U single point with band energies, 4 runs (spin-polarised): from 27 s (74 atoms, 12 k-points, bands at 1 k-point) to 20 min (222 atoms, 6 k-points, bands at 14 k-points, cell with vacuum) on 16 vCPUs (AMD EPYC), summing to 52 min.", "HSE06 single point with band energies (74 atoms, 8 k-points, bands at 1 k-point, spin-polarised): 99 s on 32 vCPUs (AMD EPYC).", "HSE06 single point, 3 runs (148 atoms, spin-polarised, cell with vacuum): from 4.7 h (2 k-points) to 5.0 h (4 k-points) on 32 vCPUs, summing to 15 h.", "Together these used 520 vCPU-hours.", "These runs were for 3 cuts of its faces together."]}}